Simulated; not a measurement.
{"material": "amorphous SiO₂/largely crystalline HfO₂ with an oxide layer of 75% Y and 25% Eu", "family": "dipole layers between amorphous silica and largely crystalline hafnia", "design": {"dopant": "Y", "codopant": "Eu", "share": 25}, "added_cations_1e14_per_cm2": {"Eu": 1.81, "Y": 5.44}, "method": "Learned potentials made this structure. NEP89 quenched the two films, and PET-MAD relaxed them, and then, with every mass set to 25 u, melted the middle of the stack at 5000 K, held it at 3200 K for 4.5 ps, cooled it to 1400 K in 9 ps and then to 100 K, and relaxed it. r²SCAN in VASP at 420 eV (PAW, Γ point, dipole correction) then relaxed it for up to 12 steps, towards 0.12 eV/Å. Atoms tagged 0 stayed where the potentials put them, and those tagged 2 moved as one body. A threshold shift is the vacuum step of a blank, which is the same stack with a layer of HfO₂, less this stack's. The learned potential is poor for open 4f shells, so it melted Y in place of Eu, and only the DFT relaxation tells the two apart. There Eu is trivalent, with its 4f electrons held in the core, so their levels are left out of the gap. Our DFT code has no PAW file of Eu, Gd or Yb with 4f in the core, so VASP calculated these cells. The undoped ones are our DFT code's.", "check_against_measurements": "This method missed its check: for six elements, differences between mean shifts were 0.32 V off, where 0.25 was allowed and predicting no change gives 0.44. That supports a large change's direction, and not its size. The other quantities are unchecked. No measured shift was compared for Eu. Measured with Y alone, in other stacks: −0.14 V for 0.1 nm of its oxide, and −0.22 V for 0.7 nm (Zheng et al., IEEE Transactions on Electron Devices, 2022).", "limits": "There is no silicon channel, gate metal or fixed charge, and the layer was put at the interface by hand. The potentials have no explicit long-range electrostatics. PET-MAD's energies favour large dipoles more than r²SCAN's do, so it probably exaggerates differences between layers. The slab's free faces can set its gap. The melt's height is fixed by an assumed volume for each oxide, which the added thickness mostly repeats.", "note": "This is one small glass. Its step scatters from glass to glass by 0.6 to 1.2 V, depending on the layer, so only the mean of many is a prediction. A state's shares are of its weight inside VASP's PAW spheres, and another division would give other shares.", "zero_of_the_shifts": "The blank only adds HfO₂ to HfO₂, which should shift nothing, yet its vacuum step lies 0.26 ± 0.05 V from that of the stack with no layer, for an unknown cause. So the zero of these shifts is unsure by about that much, and those from the blank were mostly more negative than the measured ones.", "threshold_shift_of_all_cells_V": {"mean": -0.601, "standard_error": 0.073, "cells": 128, "mean_from_the_stack_with_no_layer": -0.336}, "r2SCAN": {"vacuum_step_hafnia_less_silica_eV": -1.447, "slab_gap_eV": 3.854, "highest_filled_state_shares": {"O": 0.95, "Si": 0.0, "Hf": 0.0, "Y": 0.05, "Eu": 0.0}, "lowest_empty_state_shares": {"O": 0.19, "Si": 0.0, "Hf": 0.81, "Y": 0.0, "Eu": 0.0}, "threshold_shift_V": -0.329, "largest_force_left_eV_per_angstrom": 0.087, "dopants": {"Eu": {"effective_coordination_number": 5.36, "oxygen_bond_angstrom": 2.325, "share_of_its_oxygens_on_Si": 0.9, "share_of_its_oxygens_on_Hf": 0.2}, "Y": {"effective_coordination_number": 5.35, "oxygen_bond_angstrom": 2.287, "share_of_its_oxygens_on_Si": 0.73, "share_of_its_oxygens_on_Hf": 0.35}}, "Si_O_Si_bridges": 33, "oxygens_on_one_Si": 29, "O_O_bonds": 0}, "structure_from_the_learned_potentials": {"cell_angstrom": [10.5, 10.5, 30.0], "elements": "O O Si O Si Si Si O O O O Si O O O O O O O Si O Si O Si O Si Si O O Si O Si O O O O O Si O O Si O Si Si O O Si O O O O Si Si O O O Si O Si O O O O O O O O Si O Si Si O O O O O Hf O O Hf Hf Hf O O Hf O O O O O Hf O O Hf Hf Hf Hf O O O O O Hf O Hf O O O Hf O O O O O O O Hf Hf Hf Hf Hf O Hf Hf O O O O O O Hf O O Hf O O O Hf O O Hf O O O O O Y Y Eu Y O O Y Y Y O O Eu O O O O O O", "tags": "10101110010010010110101010010010010000111011101000000100111001110110001011212111111121122221121212111121122121122222111111212111111121111221111111111111111111111111", "positions_angstrom": [[0.934, 7.229, 12.424], [4.858, 1.587, 7.803], [4.817, 6.903, 9.909], [4.294, 5.002, 6.881], [1.16, 2.289, 12.768], [3.635, 1.203, 11.749], [0.174, 4.341, 17.192], [9.667, 4.363, 6.286], [8.791, 8.791, 8.429], [3.145, 10.325, 12.491], [9.619, 6.216, 7.949], [8.195, 3.984, 6.906], [9.458, 9.632, 15.901], [8.882, 0.385, 5.334], [7.023, 5.058, 6.55], [0.257, 3.627, 12.919], [2.601, 3.229, 6.07], [3.495, 1.237, 10.137], [6.727, 3.334, 10.522], [2.325, 1.642, 6.17], [3.441, 4.325, 15.338], [7.65, 1.052, 6.18], [6.94, 2.626, 13.644], [9.894, 7.629, 8.685], [10.221, 7.167, 15.62], [5.708, 5.776, 7.138], [1.197, 8.036, 6.41], [8.843, 7.908, 12.661], [0.794, 8.129, 8.007], [0.125, 5.529, 6.855], [5.974, 7.548, 10.826], [8.999, 10.402, 8.435], [2.305, 1.253, 7.774], [8.449, 1.512, 15.573], [0.942, 1.291, 5.428], [7.701, 0.554, 7.732], [5.988, 5.991, 8.726], [3.509, 1.893, 8.68], [8.882, 1.104, 12.38], [10.486, 9.629, 11.837], [9.016, 8.082, 16.226], [0.524, 9.231, 5.557], [7.505, 0.981, 16.808], [5.966, 1.327, 13.501], [2.227, 6.508, 14.51], [8.339, 3.732, 8.503], [4.622, 5.478, 15.206], [3.242, 3.494, 8.69], [4.696, 9.592, 7.246], [5.389, 7.23, 6.476], [7.774, 2.646, 6.127], [4.857, 0.524, 6.545], [4.173, 8.086, 7.154], [8.108, 5.413, 10.753], [3.883, 7.493, 8.648], [3.593, 0.827, 5.561], [7.39, 4.474, 9.675], [5.202, 1.429, 12.077], [10.218, 8.016, 11.766], [1.544, 5.079, 7.515], [6.196, 0.616, 5.647], [1.006, 1.21, 14.001], [2.773, 2.413, 12.476], [10.042, 7.494, 10.261], [0.556, 6.672, 5.789], [9.226, 0.473, 9.899], [3.744, 6.353, 10.955], [10.387, 0.167, 5.914], [2.803, 8.039, 6.293], [2.924, 4.26, 7.285], [9.968, 0.572, 11.314], [10.269, 0.291, 7.525], [5.143, 2.869, 21.137], [8.491, 0.92, 21.873], [6.15, 4.519, 22.842], [6.619, 10.145, 16.818], [1.876, 6.265, 23.819], [2.582, 6.278, 21.865], [3.844, 2.756, 18.239], [1.733, 5.981, 19.621], [5.402, 6.304, 19.251], [4.255, 2.742, 16.18], [6.08, 4.658, 18.541], [8.563, 7.959, 21.882], [9.561, 1.016, 23.597], [2.778, 2.827, 21.984], [9.319, 4.299, 18.139], [6.149, 1.018, 22.849], [8.347, 2.766, 23.943], [3.205, 8.017, 23.78], [7.038, 6.271, 22.224], [7.553, 7.927, 15.424], [8.584, 0.942, 18.017], [1.876, 9.762, 23.822], [4.157, 8.038, 21.986], [7.039, 2.768, 22.224], [1.936, 2.28, 19.075], [8.345, 6.261, 23.939], [5.128, 6.259, 21.42], [7.698, 2.713, 20.177], [8.944, 7.869, 17.834], [1.169, 4.043, 19.931], [9.563, 4.517, 23.584], [1.751, 7.887, 18.832], [5.831, 2.764, 19.042], [3.201, 1.015, 23.77], [0.124, 2.759, 22.88], [3.613, 5.188, 19.773], [7.039, 9.769, 22.227], [8.588, 4.504, 21.805], [2.474, 9.454, 21.838], [8.344, 9.763, 23.95], [0.123, 6.264, 22.883], [0.123, 9.762, 22.892], [6.148, 8.018, 22.851], [0.836, 4.512, 24.656], [4.011, 4.555, 21.892], [4.104, 1.114, 21.874], [8.889, 7.724, 19.781], [8.97, 0.623, 19.89], [5.549, 8.479, 16.093], [7.281, 6.498, 20.193], [9.561, 8.017, 23.592], [9.598, 3.965, 20.058], [3.203, 4.518, 23.768], [2.931, 0.836, 20.2], [6.141, 7.776, 18.082], [10.18, 6.16, 20.072], [2.728, 1.498, 16.023], [0.905, 2.885, 17.4], [5.38, 9.477, 18.958], [5.052, 9.812, 21.484], [0.836, 1.017, 24.666], [3.012, 0.088, 14.565], [4.167, 8.089, 19.882], [10.071, 4.35, 15.702], [5.666, 0.854, 19.42], [1.875, 2.764, 23.817], [0.834, 8.011, 24.664], [7.484, 9.513, 20.152], [1.716, 9.614, 19.799], [10.206, 9.475, 20.06], [1.67, 9.556, 15.576], [1.281, 0.435, 18.354], [0.663, 1.634, 11.31], [4.805, 1.421, 14.672], [7.073, 6.575, 12.482], [0.442, 0.843, 16.275], [8.374, 3.319, 12.148], [0.211, 5.691, 14.009], [5.059, 6.214, 13.787], [8.306, 4.999, 13.582], [3.255, 7.41, 12.849], [8.633, 9.958, 13.89], [2.058, 7.558, 16.36], [5.825, 4.47, 15.69], [4.175, 8.885, 14.628], [7.83, 3.768, 15.42], [4.398, 6.676, 16.339], [6.625, 10.378, 13.714], [6.432, 2.261, 17.059], [1.236, 5.536, 17.62], [10.38, 2.03, 20.029], [4.199, 9.372, 17.373]]}, "structure_after_r2SCAN": {"cell_angstrom": [10.5, 10.5, 30.0], "elements": "O O Si O Si Si Si O O O O Si O O O O O O O Si O Si O Si O Si Si O O Si O Si O O O O O Si O O Si O Si Si O O Si O O O O Si Si O O O Si O Si O O O O O O O O Si O Si Si O O O O O Hf O O Hf Hf Hf O O Hf O O O O O Hf O O Hf Hf Hf Hf O O O O O Hf O Hf O O O Hf O O O O O O O Hf Hf Hf Hf Hf O Hf Hf O O O O O O Hf O O Hf O O O Hf O O Hf O O O O O Y Y Eu Y O O Y Y Y O O Eu O O O O O O", "tags": "10101110010010010110101010010010010000111011101000000100111001110110001011212111111121122221121212111121122121122222111111212111111121111221111111111111111111111111", "positions_angstrom": [[1.059, 7.176, 12.345], [4.858, 1.587, 7.803], [4.766, 6.809, 9.896], [4.294, 5.002, 6.881], [1.251, 2.169, 12.704], [3.701, 1.103, 11.703], [0.374, 4.092, 16.981], [9.667, 4.363, 6.286], [8.791, 8.791, 8.429], [3.201, 10.212, 12.412], [9.619, 6.216, 7.949], [8.195, 3.984, 6.906], [9.55, 9.381, 15.714], [8.882, 0.385, 5.334], [7.023, 5.058, 6.55], [0.36, 3.517, 12.76], [2.601, 3.229, 6.07], [3.51, 1.196, 10.108], [6.591, 3.441, 10.416], [2.325, 1.642, 6.17], [3.502, 4.067, 15.198], [7.65, 1.052, 6.18], [7.002, 2.462, 13.535], [9.894, 7.629, 8.685], [10.312, 6.915, 15.482], [5.708, 5.776, 7.138], [1.197, 8.036, 6.41], [8.97, 7.793, 12.664], [0.794, 8.129, 8.007], [0.125, 5.529, 6.855], [5.804, 7.475, 10.936], [8.999, 10.402, 8.435], [2.305, 1.253, 7.774], [8.578, 1.258, 15.364], [0.942, 1.291, 5.428], [7.701, 0.554, 7.732], [5.988, 5.991, 8.726], [3.509, 1.893, 8.68], [9.037, 1.127, 12.3], [10.496, 9.573, 11.79], [9.094, 7.841, 16.035], [0.524, 9.231, 5.557], [7.696, 0.708, 16.634], [6.083, 1.124, 13.37], [2.332, 6.248, 14.37], [8.339, 3.732, 8.503], [4.677, 5.23, 15.117], [3.242, 3.494, 8.69], [4.696, 9.592, 7.246], [5.389, 7.23, 6.476], [7.774, 2.646, 6.127], [4.857, 0.524, 6.545], [4.173, 8.086, 7.154], [8.063, 5.479, 10.681], [3.883, 7.493, 8.648], [3.593, 0.827, 5.561], [7.314, 4.571, 9.596], [5.285, 1.269, 11.97], [10.31, 7.944, 11.741], [1.544, 5.079, 7.515], [6.196, 0.616, 5.647], [1.011, 1.069, 13.906], [2.883, 2.296, 12.504], [10.068, 7.444, 10.244], [0.556, 6.672, 5.789], [9.263, 0.496, 9.875], [3.693, 6.084, 10.818], [10.387, 0.167, 5.914], [2.803, 8.039, 6.293], [2.924, 4.26, 7.285], [10.091, 0.542, 11.236], [10.269, 0.291, 7.525], [5.357, 2.667, 20.92], [8.709, 0.678, 21.634], [6.368, 4.29, 22.585], [6.803, 9.876, 16.691], [2.094, 6.036, 23.562], [2.785, 6.032, 21.625], [4.035, 2.515, 18.059], [1.924, 5.73, 19.425], [5.593, 6.078, 19.036], [4.348, 2.498, 16.01], [6.332, 4.416, 18.436], [8.774, 7.737, 21.641], [9.779, 0.788, 23.34], [2.994, 2.602, 21.735], [9.5, 4.034, 17.912], [6.367, 0.789, 22.592], [8.565, 2.537, 23.686], [3.423, 7.788, 23.523], [7.256, 6.042, 21.967], [7.61, 7.62, 15.286], [8.848, 0.684, 17.785], [2.094, 9.533, 23.566], [4.374, 7.802, 21.753], [7.257, 2.539, 21.967], [2.114, 2.029, 18.909], [8.563, 6.032, 23.682], [5.336, 6.024, 21.193], [7.913, 2.455, 19.95], [9.058, 7.641, 17.648], [1.359, 3.808, 19.731], [9.78, 4.288, 23.327], [1.936, 7.63, 18.649], [5.999, 2.521, 18.83], [3.419, 0.786, 23.513], [0.342, 2.53, 22.624], [3.81, 4.966, 19.542], [7.257, 9.54, 21.97], [8.792, 4.272, 21.563], [2.642, 9.154, 21.59], [8.562, 9.534, 23.693], [0.341, 6.035, 22.626], [0.341, 9.534, 22.635], [6.366, 7.79, 22.594], [1.054, 4.283, 24.4], [4.232, 4.329, 21.657], [4.356, 0.906, 21.615], [9.119, 7.486, 19.572], [9.199, 0.378, 19.67], [5.658, 8.22, 15.951], [7.481, 6.313, 19.964], [9.779, 7.788, 23.336], [9.79, 3.726, 19.826], [3.421, 4.29, 23.512], [3.122, 0.584, 20.009], [6.283, 7.547, 17.874], [10.362, 5.901, 19.843], [2.84, 1.252, 15.865], [1.106, 2.649, 17.24], [5.584, 9.277, 18.763], [5.24, 9.574, 21.315], [1.053, 0.788, 24.409], [3.149, -0.17, 14.46], [4.39, 7.879, 19.669], [10.282, 4.108, 15.492], [5.823, 0.637, 19.351], [2.092, 2.535, 23.56], [1.052, 7.782, 24.407], [7.687, 9.306, 19.915], [1.918, 9.363, 19.596], [10.404, 9.227, 19.844], [1.778, 9.318, 15.426], [1.461, 0.199, 18.185], [0.86, 1.502, 11.212], [4.952, 1.144, 14.572], [7.135, 6.548, 12.531], [0.568, 0.617, 16.139], [8.35, 3.267, 11.96], [0.299, 5.51, 13.82], [5.16, 5.979, 13.722], [8.364, 4.893, 13.484], [3.383, 7.155, 12.73], [8.842, 9.948, 13.734], [2.096, 7.298, 16.208], [5.861, 4.206, 15.635], [4.314, 8.651, 14.467], [7.96, 3.574, 15.348], [4.466, 6.442, 16.241], [6.801, 10.191, 13.493], [6.636, 1.987, 16.921], [1.406, 5.297, 17.436], [10.584, 1.792, 19.822], [4.383, 9.219, 17.202]]}, "run_times": ["melt and quench of 2 cells with the learned potential PET-MAD, 64 runs (164 atoms): 2,312 to 5,777 s each on 4 vCPUs (AMD EPYC, Intel Xeon).", "r²SCAN relaxation in VASP, 128 runs (164 atoms): 1,114 to 4,416 s each on 16 vCPUs (AMD EPYC, Intel Xeon).", "HSE06 single point in VASP, 4 runs (164 atoms): 1,417 to 2,151 s each on 16 vCPUs (AMD EPYC)."]}